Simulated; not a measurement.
{"fragment": "SiHOCH3", "formula": "SiCH4O", "face": "TaSi₂(10-12)", "about": "Part of a network of reactions for the thermal atomic layer deposition of TaSi2 on itself. The slab was cut from the crystal at rev-vdW-DF2's lattice (a = 4.800, c = 6.586 Å), and is 7.6 Å thick, with its lowest 52% of atoms held and Si outermost. In rev-vdW-DF2 it had the lowest surface energy of 24 endings of 6 low-index faces that aren't polar, each in its smallest cell, at chemical potentials midway between those of the film's equilibria with its two neighbouring solids. In rev-vdW-DF2's tests of this slab with Cl, CO and an adatom, a finer k-mesh than the energies' moved an energy of adsorption by up to 0.009 eV (0.6%), a wider cell (where the site was the same) by 0.01 eV (0.7%), and more held layers by 0.06 eV (3.8%), where the percentages are of those energies' mean size.", "method": "Plane-wave PAW DFT. rev-vdW-DF2 made the structures and vibrations, from starts that learned potentials proposed, and r²SCAN+rVV10, optB88-vdW and RPBE are single points on those structures. optB88-vdW is close kin to rev-vdW-DF2, so their agreement shows little, and RPBE has no dispersion, so it binds large fragments too weakly. A star marks what is adsorbed. Each fragment is alone in its cell on a clean face, where a film that grows is crowded and rough. Energies are electronic, with no zero-point energy unless they say so. The slab is Ta27Si60, with its lowest 45 atoms held, in a cell of 1.53 nm² by 25 Å, with a dipole correction. Its k-mesh is 2×2 shifted for structures and 3×3 shifted for energies, which are extrapolated from a Gaussian smearing of 0.2 eV. Each energy had a search for lower electronic states. rev-vdW-DF2's also tested for a magnet, and the other methods have spin only where it found one. Free molecules and solids were relaxed in rev-vdW-DF2 too, in cells and meshes of their own, and each method has one cutoff for them and the slab. Atoms count as bonded within 1.22 times the sum of their covalent radii plus 0.1 Å, and hollows of different stacking aren't told apart. Wavenumbers are with the slab held still, so by the reduced mass the stretch of a bond to one of its atoms is too low, by up to about half where that atom is much the lighter.", "search": "The learned potential PET-MAD relaxed 112 starts, which were made by docking it at random sites. It then tried 64 changes to the lowest. Another learned potential relaxed 144 more starts. DFT relaxed 5 of the proposed structures.", "known_errors": ["Against 9 binding energies of H, O and small molecules on Ru, Rh and Ir, derived from measurements, the mean absolute error was 0.33 eV (29% of the mean size) in rev-vdW-DF2, 0.49 (43%) in r²SCAN+rVV10, 0.33 (29%) in optB88-vdW and 0.29 (25%) in RPBE. In rev-vdW-DF2, all of them were too strong. RPBE's error is mostly that of NH₃ and two alkanes, which it binds too weakly or not at all. In rev-vdW-DF2, 7 differences between them of over 0.2 eV (0.61 on average) were 25% off, and 100% had the right sign. So rev-vdW-DF2 missed our pass mark (0.2 eV and 25%, with differences under 50% off and 85% right in sign). Trends between faces are barely tested. No measured case had a halogen, a precursor or a large ligand, or was on Mo or a compound.", "A random 75 early fragments were searched again, about three times as hard and from another seed. In rev-vdW-DF2 that found a state over 0.1 eV lower (3% of a mean formation energy) in 6 of them, by at most 0.8 eV. The larger ones among them had had about 50 to 65 starts on PET-MAD, where later ones have 112."], "first_starts_that_became_something_else_on_PET-MAD": {"CH3O* + SiH*": 4, "SiOCH3* + H*": 1}, "formation_energy_eV": {"reaction": "CH4(g) + H2O(g) + SiH4(g) → SiHOCH3* + 3 H2(g)", "rev-vdW-DF2": -0.59, "r²SCAN+rVV10": -0.54, "optB88-vdW": -0.58, "RPBE": 0.39, "range": "0.98 eV, 187% of their mean size (0.05 eV without RPBE)", "signs": "differ, but only by RPBE's"}, "in_rev-vdW-DF2": {"bonded": "Si to 1 Si and 2 Ta; H to 1 Ta", "bonds_to_the_slab_Å": {"Si6–Si(s)": [2.47], "Si6–Ta(s)": [2.58, 2.58], "H7–Ta(s)": [1.95]}, "own_bonds_Å": {"C1–H2": 1.1, "C1–H3": 1.1, "C1–H4": 1.1, "C1–O5": 1.43, "O5–Si6": 1.65, "Si6–H7": 1.63}, "bader_charge_e": -0.28, "bader_charges_e": {"C1": 0.49, "H2": 0.01, "H3": 0.04, "H4": 0.01, "O5": -1.35, "Si6": 1.12, "H7": -0.6}, "work_function_eV": {"clean": 4.94, "with_it": 4.67}, "d_band_centre_of_the_bonded_atoms_when_clean_eV": 0.59, "largest_move_of_a_slab_atom_Å": 1.13, "wavenumbers_cm-1": "31 83 93 123 169 174 254 318 500 757 1055 1131 1155 1305 1424 1434 1435 1443 2904 2962 3025", "poses_and_their_eV_above_it_on_the_structures_mesh": [["Si to 1 Si and 2 Ta; H to 1 Ta", 0.0], ["Si to 2 Si and 2 Ta; H to 1 Ta", 0.12]], "structure_Å": "C1 0.00 0.00 2.89; H2 -0.41 0.95 2.51; H3 0.33 0.14 3.93; H4 -0.79 -0.77 2.86; O5 1.14 -0.40 2.13; Si6 1.08 -0.86 0.55; H7 2.30 -1.94 0.51; Ta(s) -0.19 -0.12 -1.57; Ta(s) 2.94 -1.26 -1.20; Si(s) -0.59 -2.57 -0.06"}, "notes_on_the_results": {"doubts": ["It moves an atom of the slab by 1.13 Å, so it doesn't simply lie on the face as that was cut."]}, "run_times": ["a search for a fragment's poses with the learned potential PET-MAD (94 atoms): 491 s on 16 vCPUs (AMD EPYC).", "relaxations with a learned potential, and not DFT (94 atoms): 31 s on one shared H100.", "rev-vdW-DF2 relaxation of a slab, 6 runs (87 to 94 atoms): 36 to 592 s each on 16 vCPUs (AMD EPYC, Intel Xeon).", "rev-vdW-DF2 single point on a slab, with a search for lower electronic states, 3 runs (87 to 94 atoms): 24 to 328 s each on 16 vCPUs (AMD EPYC).", "r²SCAN+rVV10 single point on a slab, with a search for lower electronic states, 2 runs (87 to 94 atoms): 135 to 266 s each on 16 vCPUs (AMD EPYC).", "optB88-vdW single point on a slab, with a search for lower electronic states, 2 runs (87 to 94 atoms): 43 to 110 s each on 16 vCPUs (AMD EPYC).", "RPBE single point on a slab, with a search for lower electronic states, 2 runs (87 to 94 atoms): 48 s each on 16 vCPUs (AMD EPYC).", "rev-vdW-DF2 force constants of an adsorbate by finite differences in the DFT code, 2 runs (94 atoms): 377 to 497 s each on 16 vCPUs (AMD EPYC)."]}